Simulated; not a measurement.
{"formula": "BiZnO3", "space_group": "R3", "property": "piezoelectric response", "method": {"name": "r²SCAN, from the Berry phases and stresses of strained cells, the Born charges and the vibrations at Γ, at 0 K", "program": "dft", "known_error": "In our tests of r²SCAN on three crystals like wurtzite, d₃₃ was 2 to 20% from the measured one, and a soft crystal's coefficients, or those whose electrons' and atoms' parts largely cancel, can be much further off."}, "notes": ["The coefficients are the independent ones of one domain, in Voigt's notation, with x along a and y in the plane of a and b. e is for a held strain, and d for a free crystal.", "The values leave out spin–orbit coupling.", "The remaining notes are on the crystal's structure and ground state.", "The gap of an oxide of Zn, Cd, In or tetravalent Sn in r²SCAN is often half the real one."], "caution": "The crystal's structure or ground state is in some doubt; see the notes after the results.", "structure": {"cell": {"a": 5.568, "c": 14.167}, "sites": [["Bi", "3a", 0, 0, 0], ["Bi", "3a", 0, 0, 0.2759], ["Zn", "3a", 0, 0, 0.4895], ["Zn", "3a", 0, 0, 0.771], ["O", "9b", 0.0138, 0.3126, 0.8756], ["O", "9b", 0.0292, 0.6181, 0.0458]], "relaxed_in": "r²SCAN", "starting_structure": "a calculated one from the Alexandria database"}, "values": {"largest_longitudinal_e_C_per_m2": 1.22, "largest_longitudinal_d_pC_per_N": 18.1, "largest_shear_d_pC_per_N": 33.5, "size_of_hydrostatic_d_pC_per_N": 8.8, "largest_longitudinal_g_mV_m_per_N": 67.5, "largest_thickness_coupling_k2_percent": 3.8, "largest_shear_thickness_coupling_k2_percent": 5.4, "largest_clamped_film_e31f_C_per_m2": 1.12, "largest_harvesting_figure_GPa": 5.6, "e_C_per_m2": {"e11": -0.16, "e14": 0.29, "e15": -0.49, "e22": 0.12, "e31": -1.42, "e33": -0.82}, "d_pC_per_N": {"d11": -9.7, "d14": 17.7, "d15": -25.7, "d22": 3.4, "d31": -3.9, "d33": -0.9}, "elastic_constants_GPa": {"C11": 213, "C12": 129, "C13": 83.2, "C33": 179, "C44": 32.4, "C14": 7.6, "C15": -20.1}}, "ground_state": {"method": "r²SCAN", "program": "dft", "energy_above_hull_meV_per_atom": 116, "magnetic_order": "none"}, "notes_on_the_results": {"notes": ["The longitudinal e is largest in size along (x, y, z) = (0.73, 0.16, 0.66), at −1.22 C/m². Of that, +0.11 comes from the electrons with the atoms held, and −1.33 from the atoms' shifts.", "A plate's most nearly longitudinal thickness vibration has a coupling k² of up to 3.8%, with the plate's normal along (x, y, z) = (−0.34, 0.65, 0.68). Along it, the static permittivity with the cell held is 26.9, and the stiffness against stretching is 151 GPa. A shear thickness vibration's k² is up to 5.4%, with the normal along (x, y, z) = (0.00, −1.00, 0.06). Its motion is along (x, y, z) = (−0.63, 0.05, 0.78), with an e of 0.48 C/m² in size and a stiffness at zero field of 16.0 GPa. The static permittivity along that normal is 29.0.", "In a film that its substrate holds in the plane, the transverse coefficient e₃₁,f, which is the charge on its faces for a stretch in the plane, is up to 1.12 C/m² in size, with the film's normal along (x, y, z) = (−0.13, 0.00, 0.99). With that normal, e₃₁,f is −1.12 C/m² for a stretch along (x, y, z) = (0.02, 1.00, 0.00), against −0.82 for one across that. Of the −1.12, −0.13 comes from the electrons with the atoms held, and −0.99 from the atoms' shifts. The harvesting figure e₃₁,f²/ε is up to 5.6 GPa, with the normal along (x, y, z) = (−0.13, 0.00, 0.99), where the film's relative permittivity is 25.0.", "In size, the largest longitudinal d is 18.1 pC/N, along (x, y, z) = (−0.53, 0.72, 0.45). The largest voltage coefficient g of a plate with electrodes on its faces, which is d over the free crystal's permittivity, both along its normal, is 67.5 mV m/N, along (x, y, z) = (−0.52, 0.71, 0.48). The largest shear coefficient of any cut is 33.5 pC/N in size, with the field along (x, y, z) = (0.78, 0.62, 0.10), and the shear in a plane that contains the field. The hydrostatic coefficient, which is the polarisation that an equal pressure on all sides gives, is 8.8 pC/N in size. For a field along the polar axis, in whichever sense gives the larger result, the least of the three principal strain coefficients is 0.9 pC/N, so the crystal swells in every direction.", "The remaining notes are on the crystal's structure and ground state.", "Another structure of this formula, one from the Materials Project in space group P2_1/c, lies 21 meV per atom below the crystal."]}, "run_times": {"this_property": ["r²SCAN DFPT Γ-point phonons, permittivity and Born charges with their ground state (10 atoms, 6×6×6 k-mesh, further k-points of its own for the field's response): 31 s on 16 vCPUs (AMD EPYC).", "r²SCAN single point with Berry-phase polarisation, 5 runs (10 atoms, 6×6×6 k-mesh): 23 to 66 s each on 4 vCPUs (AMD EPYC), summing to 4.6 min.", "Together these used 27 vCPU-minutes."]}}